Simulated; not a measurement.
{"formula": "Ag3TiS4", "space_group": "P-43m", "property": "relaxed structure and formation energy", "method": {"name": "r²SCAN+rVV10", "program": "dft", "known_error": "On compounds with a large volume per atom in our tests, it missed measured formation enthalpies by 0.06 eV per atom and volumes by 1.7% on average. Its competing phases and elements may have used one too. Put on one zero, their energies agreed within 0.13 meV per atom in nine of ten, but about one magnetic run in fifty ended in another state."}, "notes": ["A learned potential took the relaxation's first steps, and DFT finished it. No distortion of lower symmetry was looked for, except any that an order of spins or orbitals brings, so the crystal may be unstable against one.", "The hull is built from a list of measured and predicted phases of these elements, in the same method. Most of those were relaxed by a learned potential and then loosely by DFT, which in a few left the potential's cell as it was.", "In our tests the cohesive energies of 22 transition metals missed by 0.4 eV per atom on average, and a compound carries its elements' errors in proportion.", "The states at the Fermi level are averaged over about 0.1 eV.", "Our list of phases has no other structure of this formula, so none was compared."], "values": {"formation_energy_eV_per_atom": -0.519, "energy_above_hull_meV_per_atom": 116, "cohesive_energy_eV_per_atom": 3.86, "band_gap_eV": 0.0, "states_at_fermi_level_per_eV_per_atom": 0.54, "unenhanced_sommerfeld_coefficient_mJ_per_K2_per_mol_of_atoms": 1.28, "density_g_per_cm3": 3.9, "volume_Å3_per_atom": 26.6, "magnetic_order": "none", "dimensions_of_bonding": 3, "is_polar": false, "nearest_neighbours_Å": {"Ti–S": 2.29, "Ag–S": 2.5}, "neighbours": {"Ag": "4 S at 2.50 Å and 2 Ti at 2.99 Å [AgS₄ tetrahedron, angles 97 to 116°]", "Ti": "4 S at 2.29 Å and 6 Ag at 2.99 Å [TiS₄ tetrahedron]", "S": "1 Ti at 2.29 Å and 3 Ag at 2.50 Å"}, "lowest_mixture_of_other_formulas": [{"formula": "Ag2S", "space_group": "P2_1/c", "share_of_atoms": 0.562, "formation_energy_eV_per_atom": -0.107, "structure_is_from": "the Materials Project"}, {"formula": "TiS3", "space_group": "P2_1/m", "share_of_atoms": 0.25, "formation_energy_eV_per_atom": -1.161, "structure_is_from": "the Materials Project"}, {"formula": "TiS2", "space_group": "P-3m1", "share_of_atoms": 0.188, "formation_energy_eV_per_atom": -1.515, "structure_is_from": "the Materials Project"}], "energy_above_that_mixture_meV_per_atom": 116}, "structure": {"cell": {"a": 5.97}, "sites": [["Ag", "3c", 0, 0.5, 0.5], ["Ti", "1b", 0.5, 0.5, 0.5], ["S", "4e", 0.2781, 0.2781, 0.2781]], "relaxed_in": "r²SCAN+rVV10", "before_relaxation": {"source": "a calculated one from the Alexandria database", "space_group": "P-43m", "cell": {"a": 6.067}, "sites": [["Ag", "3c", 0, 0.5, 0.5], ["Ti", "1b", 0.5, 0.5, 0.5], ["S", "4e", 0.2809, 0.2809, 0.2809]]}}, "notes_on_the_results": {"notes": ["Through its 4 S, Ag shares edges with 2 Ti, and corners with 8 Ag (Ag–S–Ag 115°). Through its 4 S, Ti shares edges with 6 Ag.", "The formation energy is relative to fcc Ag, ω-Ti (lower in r²SCAN+rVV10 than its usual form) and orthorhombic S₈.", "The relaxed crystal is itself among the listed phases, one from Alexandria.", "No lower state came from starting with parallel or opposed spins. The first, coarse run had moments, which died in the relaxation."]}, "run_times": {"relaxation_and_ground_state": ["The learned potential PET-MAD, first guess at the structure, which DFT may not use (8 atoms): 9 s on 4 vCPUs (Intel Xeon).", "r²SCAN+rVV10 single point, 7 runs (8 atoms): from 7 s (54 k-points, spin-polarised) to 42 s (256 k-points, spin-polarised, light settings) on 4 vCPUs, summing to 2.4 min.", "r²SCAN+rVV10 single point, 2 runs (16 atoms, 128 k-points, spin-polarised, light settings): 12 s each on 16 vCPUs (AMD EPYC).", "r²SCAN+rVV10 relaxation, 2 runs (8 atoms, 256 k-points, spin-polarised, 5 steps): 16 to 22 s each on 4 vCPUs.", "r²SCAN+rVV10 single point with band energies (8 atoms, 256 k-points, bands at 72 k-points): 18 s on 4 vCPUs (Intel Xeon Platinum 8488C).", "Together these used 20 vCPU-minutes."]}}